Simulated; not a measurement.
{"formula": "Ag2CrZr2S6", "space_group": "P2/c", "property": "relaxed structure and formation energy", "method": {"name": "r²SCAN", "program": "dft", "known_error": "On magnetic metals in our tests, it missed measured formation enthalpies by 0.08 eV per atom and volumes by 2% on average. Its competing phases and elements may have used any of our builds. Put on one zero, their energies agreed within 0.13 meV per atom in nine of ten, but about one magnetic run in fifty ended in another state."}, "notes": ["A learned potential took the relaxation's first steps, and DFT finished it. No distortion of lower symmetry was looked for, except any that an order of spins or orbitals brings, so the crystal may be unstable against one.", "The hull is built from a list of measured and predicted phases of these elements, in the same method. Most of those were relaxed by a learned potential and then loosely by DFT, which in a few left the potential's cell as it was.", "In our tests the cohesive energies of 22 transition metals missed by 0.4 eV per atom on average, and a compound carries its elements' errors in proportion.", "The states at the Fermi level are averaged over about 0.1 eV.", "A label such as Ag1 counts that element's sites, in the structure's order.", "The formation energy is relative to fcc Ag, antiferromagnetic bcc Cr, ω-Zr (lower in r²SCAN than its usual form) and orthorhombic S₈.", "Our list of phases has no other structure of this formula, so none was compared.", "Without a U, r²SCAN can turn an insulating sulfide or selenide with moments into a metal, as r²SCAN did GaV₄S₈ in our tests, though most such metals had no gap in HSE06 either.", "r²SCAN can give a metal moments that are too large, or that the real one lacks, and can choose the wrong order."], "caution": "Some of these results are doubtful; see the notes after them.", "structure": {"cell": {"a": 6.539, "b": 10.842, "c": 6.267, "beta": 90.41}, "sites": [["Ag", "2e", 0, 0.101, 0.25], ["Ag", "2e", 0, 0.73, 0.25], ["Cr", "2f", 0.5, 0.7511, 0.25], ["Zr", "2f", 0.5, 0.0826, 0.25], ["Zr", "2f", 0.5, 0.4167, 0.25], ["S", "4g", 0.2732, 0.0899, 0.9073], ["S", "4g", 0.2776, 0.2506, 0.4292], ["S", "4g", 0.284, 0.4096, 0.9093]], "relaxed_in": "r²SCAN", "before_relaxation": {"source": "a calculated one from the Alexandria database", "space_group": "C2/m", "cell": {"a": 6.184, "b": 10.842, "c": 7.632, "beta": 97.61}, "sites": [["Ag", "4g", 0, 0.143, 0], ["Cr", "2c", 0, 0, 0.5], ["Zr", "4h", 0, 0.3401, 0.5], ["S", "4i", 0.3458, 0, 0.693], ["S", "8j", 0.122, 0.1574, 0.3099]]}}, "values": {"formation_energy_eV_per_atom": -1.16, "energy_above_hull_meV_per_atom": 89, "cohesive_energy_eV_per_atom": 4.64, "band_gap_eV": 0.0, "states_at_fermi_level_per_eV_per_atom": 0.36, "unenhanced_sommerfeld_coefficient_mJ_per_K2_per_mol_of_atoms": 0.86, "density_g_per_cm3": 4.8, "volume_Å3_per_atom": 20.2, "magnetic_order": "antiferromagnetic", "kind_of_order_is_decided_in_this_method": false, "net_moment_μB_per_formula_unit": 0.0, "dimensions_of_bonding": 3, "is_polar": false, "nearest_neighbours_Å": {"Cr–S": 2.46, "Zr–S": 2.55, "Ag–S": 2.59}, "neighbours": {"Ag1": "6 S (2 at 2.68, 2 at 2.81 and 2 at 2.90 Å) and 2 Zr at 3.28 Å [AgS₆ octahedron, angles 81 to 105°]", "Ag2": "6 S (2 at 2.59, 2 at 2.73 and 2 at 2.82 Å) [AgS₆ octahedron, angles 77 to 109°]", "Cr": "6 S (2 at 2.46, 2 at 2.47 and 2 at 2.48 Å) [CrS₆ octahedron]", "Zr1": "6 S (4 at 2.59 and 2 at 2.60 Å) and 2 Ag at 3.28 Å [ZrS₆ octahedron]", "Zr2": "6 S (2 at 2.55, 2 at 2.56 and 2 at 2.58 Å) [ZrS₆ octahedron, angles 85 to 93°]", "S1": "1 Cr at 2.48 Å, 2 Zr at 2.59 and 2.60 Å and 3 Ag (1 at 2.81, 1 at 2.82 and 1 at 2.90 Å)", "S2": "1 Cr at 2.47 Å, 2 Zr at 2.58 and 2.59 Å and 2 Ag at 2.68 and 2.73 Å", "S3": "1 Cr at 2.46 Å, 2 Zr at 2.55 and 2.56 Å and 1 Ag at 2.59 Å"}, "shortest_distances_of_other_pairs_Å": {"Ag–Cr": 3.28, "Cr–Zr": 3.59, "Zr–Zr": 3.61, "Ag–Ag": 3.63}, "lowest_mixture_of_other_formulas": [{"formula": "ZrS2", "space_group": "P-3m1", "share_of_atoms": 0.545, "formation_energy_eV_per_atom": -1.793, "structure_is_from": "the Materials Project"}, {"formula": "AgCrS2", "space_group": "R-3m", "share_of_atoms": 0.364, "formation_energy_eV_per_atom": -0.744, "structure_is_by_analogy": true}, {"formula": "Ag", "share_of_atoms": 0.091}], "energy_above_that_mixture_meV_per_atom": 89}, "notes_on_the_results": {"notes": ["The crystal's relaxation began in space group C2/m with 11 atoms in the primitive cell, and didn't keep that symmetry.", "Through its 6 S, Ag1 shares faces with 2 Zr, edges with 5 Ag, and corners with 6 Cr and 6 Zr. Through its 6 S, Ag2 shares faces with 2 Cr, edges with 3 Ag, and corners with 12 Zr. Through its 6 S, Cr shares faces with 2 Ag, edges with 6 Zr, and corners with 6 Ag. Through its 6 S, Zr1 shares faces with 2 Ag, edges with 3 Cr and 3 Zr, and corners with 10 Ag. Through its 6 S, Zr2 shares edges with 3 Cr and 3 Zr, and corners with 8 Ag.", "The AgCrS₂ in the mixture lies 14 meV per atom below a measured form, which is in space group R3m (COD 1534298).", "The magnetic order is undecided, since the lowest states are too close to rank with confidence.", "Against the structure on which the magnetic orders were first compared, the lowest one's relaxation shifts atoms by up to 4.21 Å.", "Its Fermi level lies about 0.4 eV above a gap of about 1.0 eV, with 4 electrons between them for every 44 atoms."]}, "run_times": {"relaxation_and_ground_state": ["The learned potential PET-OMat, first guess at the structure, which DFT may not use (11 atoms): 10 s on 4 vCPUs (AMD EPYC).", "r²SCAN single point, 2 runs (11 atoms): 16 s (45 k-points, spin-polarised) and 17 s (200 k-points, light settings) on 4 vCPUs (AMD EPYC).", "r²SCAN single point, 33 runs (spin-polarised): from 10 s (11 atoms, 240 k-points, light settings) to 1.7 min (44 atoms, 120 k-points) on 16 vCPUs (AMD EPYC), summing to 16 min.", "r²SCAN relaxation, 13 runs (spin-polarised): from 14 s (11 atoms, 180 k-points, 2 steps) to 4.5 min (44 atoms, 54 k-points, 17 steps) on 16 vCPUs (AMD EPYC), summing to 20 min.", "r²SCAN single point with band energies (44 atoms, 120 k-points, bands at 110 k-points, spin-polarised): 4.0 min on 16 vCPUs (AMD EPYC).", "Together these used 11 vCPU-hours."]}}